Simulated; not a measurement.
{"formula": "LiAlSi2O6", "space_group": "C2/c", "property": "relaxed structure and ground state", "method": {"name": "PBE0", "program": "dft", "in_general": "The crystal is relaxed with density functional theory in a plane-wave PAW code, using PBE0, a hybrid functional with a quarter of exact exchange, with spin. DFT starts from a learned potential's guess (PET-MAD or PET-OMat) where that lies near the starting structure, and from the starting structure too where the guess goes far. A few collinear magnetic orders are tried wherever a moment survives, and the relaxation keeps the starting symmetry unless such an order lowers it. All this is at 0 K, for perfectly ordered crystals, without zero-point energy, spin–orbit coupling, a Hubbard U or long-range dispersion forces. Here r²SCAN relaxes each crystal first and searches its magnetic orders. PBE0 then relaxes it again on a coarser k-mesh, and its energy is corrected to the usual mesh by the change that r²SCAN shows between the two. In HSE06, where we tested it, that leaves an error of about 2 meV per atom in an insulator, and up to 20 in a metal. Where both functionals give a crystal no moments and a gap of over 0.15 eV, and r²SCAN shows that the coarser mesh displaces its structure, that is corrected in the same way."}, "values": {"volume_Å3_per_atom": 9.75, "density_g_per_cm3": 3.17, "formation_energy_eV_per_atom": -2.911, "band_gap_eV": 8.3, "least_direct_gap_eV": 8.4, "magnetic_order": "none"}, "structure": {"cell": {"a": 9.51, "b": 8.383, "c": 5.222, "beta": 110.52}, "sites": [["Li", "4e", 0, 0.2296, 0.25], ["Al", "4e", 0, 0.5937, 0.25], ["Si", "8f", 0.2066, 0.0934, 0.7422], ["O", "8f", 0.1093, 0.4172, 0.1413], ["O", "8f", 0.1347, 0.2667, 0.7008], ["O", "8f", 0.1449, 0.0165, 0.4366]], "relaxed_in": "PBE0", "starting_structure": "a measured one from the Crystallography Open Database", "before_relaxation": {"space_group": "C2/c", "cell": {"a": 9.462, "b": 8.392, "c": 5.221, "beta": 110.18}, "sites": [["Li", "4e", 0, 0.2253, 0.25], ["Al", "4e", 0, 0.5933, 0.25], ["Si", "8f", 0.2059, 0.0935, 0.7441], ["O", "8f", 0.1097, 0.4177, 0.1406], ["O", "8f", 0.1353, 0.2671, 0.6995], ["O", "8f", 0.1434, 0.0133, 0.4417]]}}, "measured": ["Measured at 293 K: a = 9.462 Å, b = 8.392 Å, c = 5.221 Å and β = 110.18° (Acta Crystallographica B, 1999; COD 2003129). The relaxed volume is 0.2% larger. In the measured cell, the relaxed fractional coordinates put every atom within 0.05 Å of its measured place."], "notes_on_the_results": {"notes": ["Relaxed LiAlSi₂O₆: space group C2/c, 20 atoms in the primitive cell, 9.75 Å³ per atom, 3.17 g/cm³", "Neighbours: Li has 6 O (2 at 2.07, 2 at 2.26 and 2 at 2.27 Å). Al has 6 O (2 at 1.82, 2 at 1.94 and 2 at 2.00 Å) [AlO₆ octahedron, uneven bonds, angles 79 to 100°]. Si has 4 O at 1.59 to 1.64 Å [SiO₄ tetrahedron, angles 104 to 117°]. O1 has 1 Si at 1.64 Å, 2 Al at 1.94 and 2.00 Å and 1 Li at 2.07 Å. O2 has 1 Si at 1.59 Å, 1 Al at 1.82 Å (Si–O–Al 149°) and 1 Li at 2.27 Å. O3 has 2 Si at 1.62 and 1.63 Å (139° apart) and 1 Li at 2.26 Å. The shortest Li–Si distance is 2.87 Å, Li–Al 3.00 Å, Si–Si 3.04 Å, Al–Al 3.05 Å and Al–Si 3.10 Å.", "Formation energy: −2.911 eV per atom, from bcc Li (space group Im-3m), fcc Al (space group Fm-3m), Si (space group Fd-3m) and O₂ molecules.", "Magnetism: no moments.", "r²SCAN had relaxed the crystal to 9.74 Å³ per atom.", "Band gap (PBE0): 8.30 eV, indirect, from the zone-boundary point k = (1, 0, 0) to Γ. The least direct gap is 8.40 eV, at Γ. On this structure r²SCAN's gap is 6.46 eV, and its least direct gap is 6.56 eV. Here k is in the reciprocal axes of the conventional cell."]}, "run_times": {"this_calculation": ["r²SCAN single point, 2 runs (20 atoms): 4 s (18 k-points) and 24 s (48 k-points, spin-polarised) on 4 vCPUs (Intel Xeon).", "r²SCAN single point, 2 runs (20 atoms, 224 k-points): 4 to 6 s each on 16 vCPUs.", "r²SCAN relaxation (20 atoms, 48 k-points, 6 steps): 10 s on 16 vCPUs (AMD EPYC).", "PBE0 relaxation (20 atoms, 18 k-points, 5 steps): 97 s on 16 vCPUs (Intel Xeon).", "r²SCAN single point with band energies (20 atoms, 48 k-points, bands at 105 k-points): 8 s on 16 vCPUs (Intel Xeon).", "r²SCAN single point with band energies (20 atoms, 48 k-points, bands at 10 k-points): 6 s on 4 vCPUs (AMD EPYC).", "PBE0 single point with band energies (20 atoms, 30 k-points, bands at 1 k-point): 30 s on 16 vCPUs (AMD EPYC).", "Together these used 44 vCPU-minutes."]}}